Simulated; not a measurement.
{"formula": "Zn2CrV3O8", "space_group": "R-3", "property": "magnetic ordering temperature, exchange couplings and magnons", "method": {"name": "r²SCAN+U (U = 1 eV on Cr and 1 eV on V) fit to collinear orders' energies, with a classical Monte Carlo", "program": "The DFT code and UppASD 6.0.2", "known_error": "On oxides and fluorides with a U it was mostly too low, and came within a quarter of the measured ordering temperature for 7 of 9 in our first test but only 1 of 11 in a second, where it gave 0.1 to 2 times the measured one, and it was far too high for a ferromagnetic iodide."}, "notes": ["The couplings are from the energies of collinear orders, with the relaxed crystal held. 24 runs were made, in cells of up to 28 atoms. The k-meshes have 32 to 64 points.", "In a ferrimagnet the Curie–Weiss temperature describes only the susceptibility far above the transition, and says little about the transition itself.", "The Curie–Weiss temperature is much rougher than an ordering temperature, and can have the wrong sign where couplings compete.", "A coupling's neighbours are the number of such pairs that an atom of its first site has, on average.", "With a U the couplings and magnons may still be too strong. Classical spins order too low, which can hide that in the temperature.", "The remaining notes are on the crystal's structure and ground state.", "In our tests on oxides, the gap in r²SCAN with a U missed measured ones by 0.5 eV on average, and was about as often too wide as too narrow.", "r²SCAN+U can choose the wrong magnetic order, or give one to a crystal that really has none.", "With a U, an order of the d orbitals can distort a crystal far more than it really does."], "values": {"curie_temperature_K": 69, "mean_field_temperature_K": 141, "curie_weiss_temperature_K": -116, "model_keeps_the_order": true, "magnon_bandwidth_meV": 37, "spin_wave_stiffness_meV_Å2": 64, "exchange_stiffness_pJ_per_m": 0.52, "mean_spins_with_what_they_induce_μB": {"Cr": 3.0, "V": 2.0}, "chief_couplings": [{"pair": "Cr–V", "distance_Å": 2.97, "neighbours": 6, "spins": "opposed", "J_meV": -9.9}, {"pair": "Cr–V", "distance_Å": 5.14, "neighbours": 6, "spins": "opposed", "J_meV": 0.24}, {"pair": "Cr–V", "distance_Å": 5.14, "neighbours": 6, "spins": "opposed", "J_meV": -0.14}, {"pair": "Cr–V", "distance_Å": 6.64, "neighbours": 6, "spins": "opposed", "J_meV": 0.11}, {"pair": "V–V", "distance_Å": 2.97, "neighbours": 4, "spins": "parallel", "J_meV": 2.8}, {"pair": "V–V", "distance_Å": 5.14, "neighbours": 4, "spins": "parallel", "J_meV": -0.5}, {"pair": "V–V", "distance_Å": 5.14, "neighbours": 4, "spins": "parallel", "J_meV": -0.2}, {"pair": "V–V", "distance_Å": 5.93, "neighbours": 2, "spins": "parallel", "J_meV": -0.9}, {"pair": "V–V", "distance_Å": 5.93, "neighbours": 2, "spins": "parallel", "J_meV": 0.4}, {"pair": "V–V", "distance_Å": 5.93, "neighbours": 6, "spins": "parallel", "J_meV": -0.2}, {"pair": "V–V", "distance_Å": 6.63, "neighbours": 4, "spins": "parallel", "J_meV": 0.07}, {"pair": "Cr–Cr", "distance_Å": 5.93, "neighbours": 6, "spins": "parallel", "J_meV": -0.18}]}, "structure": {"cell": {"a": 5.936, "c": 14.521}, "sites": [["Zn", "6c", 0, 0, 0.3749], ["Cr", "3a", 0, 0, 0], ["V", "9d", 0.5, 0, 0.5], ["O", "6c", 0, 0, 0.2388], ["O", "18f", 0.0279, 0.5061, 0.7517]], "relaxed_in": "r²SCAN+U (U = 1 eV on Cr and 1 eV on V)", "starting_structure": "a guess, made by putting other elements into another crystal's structure, and relaxing or resizing it with learned potentials"}, "ground_state": {"method": "r²SCAN+U", "program": "dft", "energy_above_hull_meV_per_atom": 2, "magnetic_order": "ferrimagnetic"}, "notes_on_the_results": {"notes": ["They are fitted to E = −Σ J e·e over pairs of unit vectors, so a positive J favours parallel spins. There are 16 couplings, out to 6.6 Å, which take in those of longer bonds. Of the couplings, 2 are too small to tell from none, and taken as none. The fit misses the energies by 0.06 meV per spin, where those energies span 29 meV per spin.", "All of one atom's couplings add up to: Cr +57.0, V +25.8 meV. In such a sum each counts as positive where it favours this order. In the model, parallel spins lie 29 meV per spin above this order, with the structure held.", "In the model this order is stable against every small turn, so no spiral, canting or other order lies lower.", "The magnons are from linear spin-wave theory without anisotropy. Their stiffness is the geometric mean of three principal values that run from 38 to 180 meV Å².", "With the same couplings, quantum spins that all had one S would have mean-field and Curie–Weiss temperatures (S + 1)/S times as large as these classical ones. But the model's moments differ in size, and if the real spins do too, no such factor holds.", "The remaining notes are on the crystal's structure and ground state.", "The crystal's structure is within 0.1 Å of space group R-3m.", "The crystal's relaxation began in space group R-3m with 14 atoms in the primitive cell, and didn't keep that symmetry."]}, "run_times": {"this_property": ["r²SCAN+U single point, 7 runs (spin-polarised): from 10 s (14 atoms, 4×4×4 k-mesh) to 31 s (28 atoms, 32 k-points) on 4 vCPUs (AMD EPYC), summing to 2.7 min.", "r²SCAN+U single point, 17 runs (28 atoms, spin-polarised): from 21 s (32 k-points) to 43 s (36 k-points) on 16 vCPUs (AMD EPYC), summing to 8.4 min.", "UppASD, classical Heisenberg Monte Carlo temperature scan with the model's ground state and spin waves (4 spins and 66 couplings per cell, supercells of some thousands of spins): 19 s on 16 vCPUs (AMD EPYC).", "Together these used 2.5 vCPU-hours."]}}